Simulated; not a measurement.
{"formula": "CaGa2O4", "space_group": "P2_1/c", "property": "dielectric response", "method": {"name": "r²SCAN perturbation theory, at 0 K", "program": "dft", "known_error": "In our tests against measurements, in r²SCAN, electronic permittivities of main-group and closed-shell compounds were typically 4% too high (65 crystals), and static ones under 20 were 4% off (85, mostly measured at room temperature)."}, "notes": ["The indices and the reflectance, at normal incidence, hold well below the gap and above the vibrations, and the polarisability is by Clausius and Mossotti's relation. A single permittivity is a mean over directions, and the single index and the reflectance follow from the mean electronic permittivity. The principal indices are listed lowest first, and the birefringence is their spread.", "Tensors have x along a and y in the plane of a and b, and a Born tensor is that of the atom at its site's listed position, with a row for each direction of the field. An element's sites are numbered in the structure's order.", "The listed frequencies are harmonic, at Γ and transverse, with each degenerate set given once. Stability away from Γ wasn't calculated.", "The remaining notes are on the crystal's structure and ground state.", "The gap in r²SCAN is typically 20 to 30% too narrow, by our tests."], "values": {"static_permittivity": 10.5, "electronic_permittivity": 3.25, "ionic_permittivity": 7.3, "refractive_index": 1.8, "principal_refractive_indices": [1.772, 1.81, 1.826], "birefringence": 0.054, "reflectance_below_the_gap": 0.082, "electronic_polarisability_Å3_per_formula_unit": 9.47, "static_permittivity_tensor": [[10.5, 0, -1.2], [0, 10.9, 0], [-1.2, 0, 10.3]], "electronic_permittivity_tensor": [[3.14, 0, 0], [0, 3.28, 0], [0, 0, 3.33]], "born_charges_e": [{"site": "Ca1", "mean": 2.45, "tensor": [[2.46, -0.12, 0.16], [-0.05, 2.41, 0.02], [0.12, -0.03, 2.47]]}, {"site": "Ca2", "mean": 2.43, "tensor": [[2.44, -0.05, 0.06], [-0.1, 2.42, 0.26], [0.09, 0.22, 2.43]]}, {"site": "Ga1", "mean": 2.66, "tensor": [[2.48, 0.23, -0.02], [-0.18, 2.72, -0.19], [-0.01, 0.2, 2.79]]}, {"site": "Ga2", "mean": 2.71, "tensor": [[2.55, 0.18, -0.19], [-0.04, 2.72, -0.06], [-0.26, 0.23, 2.86]]}, {"site": "Ga3", "mean": 2.68, "tensor": [[2.61, -0.08, -0.21], [-0.27, 2.74, -0.13], [0.1, 0.1, 2.68]]}, {"site": "Ga4", "mean": 2.69, "tensor": [[2.5, 0.13, 0.26], [0.03, 2.72, -0.26], [0.02, 0.09, 2.85]]}, {"site": "O1", "mean": -1.95, "tensor": [[-2.49, 0.05, 0.02], [0.09, -1.88, -0.04], [0.04, -0.06, -1.48]]}, {"site": "O2", "mean": -1.93, "tensor": [[-1.62, -0.41, -0.3], [-0.32, -2.37, 0.17], [-0.22, 0.2, -1.8]]}, {"site": "O3", "mean": -1.98, "tensor": [[-1.79, 0.17, 0.28], [0.19, -2.02, 0.19], [0.23, 0.24, -2.14]]}, {"site": "O4", "mean": -1.98, "tensor": [[-1.62, -0.32, -0.15], [-0.18, -2.39, -0.03], [-0.1, -0.05, -1.94]]}, {"site": "O5", "mean": -1.93, "tensor": [[-1.57, -0.39, 0.05], [-0.36, -1.8, 0.14], [0.12, 0.13, -2.42]]}, {"site": "O6", "mean": -1.94, "tensor": [[-1.7, 0.02, -0.39], [0.04, -1.91, 0.24], [-0.31, 0.24, -2.21]]}, {"site": "O7", "mean": -1.94, "tensor": [[-1.77, -0.46, 0.26], [-0.38, -1.9, 0.22], [0.02, 0.21, -2.16]]}, {"site": "O8", "mean": -1.95, "tensor": [[-2.48, -0.05, 0.16], [-0.1, -1.46, 0.14], [0.16, 0.13, -1.92]]}], "infrared_active_frequencies_cm-1": [55, 72, 74, 83, 89, 91, 115, 124, 131, 133, 135, 141, 146, 151, 158, 160, 162, 174, 175, 186, 191, 200, 201, 204, 209, 215, 215, 224, 226, 235, 238, 247, 251, 254, 255, 262, 262, 269, 275, 281, 286, 289, 295, 308, 315, 325, 338, 359, 385, 476, 477, 488, 489, 501, 502, 516, 518, 524, 534, 541, 549, 561, 564, 604, 613, 625, 631, 636, 638, 655, 658, 681, 690, 715, 716, 736, 740, 756, 759, 768, 770], "permittivity_that_each_adds": [0.0, 0.1, 0.21, 0.07, 0.57, 0.26, 0.1, 0.11, 0.11, 0.31, 0.11, 0.12, 0.11, 0.26, 0.2, 0.08, 0.09, 0.04, 0.01, 0.33, 0.32, 0.22, 0.17, 0.06, 0.06, 0.01, 0.15, 0.02, 0.03, 0.01, 0.3, 0.01, 0.09, 0.01, 0.09, 0.01, 0.08, 0.09, 0.01, 0.16, 0.05, 0.18, 0.0, 0.0, 0.07, 0.01, 0.25, 0.06, 0.01, 0.19, 0.03, 0.07, 0.0, 0.01, 0.1, 0.01, 0.32, 0.18, 0.05, 0.05, 0.05, 0.02, 0.05, 0.04, 0.01, 0.06, 0.01, 0.02, 0.02, 0.13, 0.05, 0.03, 0.04, 0.02, 0.01, 0.01, 0.0, 0.02, 0.0, 0.0, 0.01], "other_optical_frequencies_cm-1": [65, 79, 80, 84, 95, 98, 107, 110, 110, 117, 124, 126, 128, 133, 135, 143, 144, 149, 150, 161, 170, 175, 177, 186, 195, 198, 201, 206, 211, 213, 224, 229, 229, 241, 244, 250, 264, 266, 269, 272, 284, 288, 292, 294, 309, 311, 332, 341, 346, 358, 373, 379, 476, 486, 498, 498, 501, 511, 524, 525, 527, 537, 540, 559, 562, 564, 591, 602, 621, 623, 635, 651, 653, 666, 677, 682, 690, 713, 727, 743, 752, 754, 758, 762], "highest_polar_longitudinal_frequency_cm-1": 786}, "measured": ["Measured on Ca(GaO2)2 (phase not stated): refractive index 1.778 (at 589 nm, greatest principal value).", "Measured on Ca(GaO2)2 (phase not stated): refractive index 1.751 (at 589 nm, least principal value).", "Measured on CaGa2O4 (phase not stated): static permittivity 10.6 (ceramic, at microwave frequency, sintered at 1275 C).", "Measured on CaGa2O4 (phase not stated): static permittivity 10.6 (ceramic, microwave frequency, sintered at 1275 C)."], "structure": {"cell": {"a": 7.967, "b": 8.807, "c": 10.588, "beta": 94.86}, "sites": [["Ca", "4e", -0.0009, 0.2127, 0.1297], ["Ca", "4e", 0.4615, 0.236, 0.1468], ["Ga", "4e", 0.1749, 0.554, 0.1392], ["Ga", "4e", 0.2356, 0.059, 0.3698], ["Ga", "4e", 0.2898, 0.6096, 0.6177], ["Ga", "4e", 0.3011, 0.0951, 0.8907], ["O", "4e", 0.029, 0.5285, 0.825], ["O", "4e", 0.1362, 0.7426, 0.0702], ["O", "4e", 0.2085, 0.0703, 0.044], ["O", "4e", 0.2317, 0.2454, 0.2856], ["O", "4e", 0.2753, 0.0848, 0.5411], ["O", "4e", 0.2752, 0.587, 0.303], ["O", "4e", 0.3723, 0.5633, 0.7819], ["O", "4e", 0.4871, 0.6639, 0.5525]], "relaxed_in": "r²SCAN", "starting_structure": "a measured one from the Crystallography Open Database"}, "ground_state": {"method": "r²SCAN", "program": "dft", "energy_above_hull_meV_per_atom": 1, "magnetic_order": "none"}, "notes_on_the_results": {"notes": ["Of the 7.30 that the ions add to the mean permittivity, 0.57 comes from the vibration at 89 cm⁻¹ (kinetic energy 40% Ga, 37% O and 23% Ca). The lowest vibration that adds 0.1 or more is at 72 cm⁻¹ (43% O, 39% Ga and 18% Ca), and adds 0.10. The polar vibrations' mean frequency, weighted by what each adds and taken over inverse squares, is 153 cm⁻¹.", "The lowest optical vibration's kinetic energy is 43% Ga, 33% O and 25% Ca, and the highest one's 92% O.", "The structure's symmetry forbids piezoelectricity."]}, "run_times": {"this_property": ["r²SCAN DFPT Γ-point phonons, permittivity and Born charges with their ground state (56 atoms, 18 k-points, further k-points of its own for the field's response): 12 min on 16 vCPUs (AMD EPYC)."]}}